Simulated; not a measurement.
{"formula": "La2WO6", "space_group": "P2_12_12_1", "property": "point defect", "of": {"defect": "O vacancy", "site": ["O", "4a", 0.1747, 0.3042, 0.2485]}, "method": {"name": "DD-RSH-CAM supercell at one k-point, with the atoms held where r²SCAN left them after a search in PBEsol, and corrected for its size", "program": "VASP 6.6.1, with our DFT code for the band gap and the permittivities, and pydefect 0.10.1 for the correction", "known_error": "Seven anion vacancies' levels were 0.2 eV from measured ones on average."}, "notes": ["The remaining notes are on the crystal's structure and ground state.", "In a wide-gap oxide of Ti, V, Nb, Ta, Mo or W, the gap in r²SCAN is typically 0 to 15% below the measured edge of absorption, by our tests."], "caution": "Some of these results are doubtful; see the notes after them.", "structure": {"cell": {"a": 7.517, "b": 10.39, "c": 12.809}, "sites": [["La", "4a", 0.02, 0.2229, 0.4131], ["La", "4a", 0.0676, 0.0844, 0.9154], ["La", "4a", 0.2367, 0.0476, 0.1739], ["La", "4a", 0.2387, 0.5544, 0.3657], ["W", "4a", 0.0353, 0.3778, 0.1308], ["W", "4a", 0.051, 0.7287, 0.819], ["O", "4a", 0.0011, 0.2928, 0.8162], ["O", "4a", 0.0227, 0.5576, 0.7701], ["O", "4a", 0.0256, 0.2033, 0.081], ["O", "4a", 0.0286, 0.9433, 0.0704], ["O", "4a", 0.0496, 0.5451, 0.2069], ["O", "4a", 0.0986, 0.9474, 0.4814], ["O", "4a", 0.1514, 0.2485, 0.6107], ["O", "4a", 0.1746, 0.6571, 0.9351], ["O", "4a", 0.1747, 0.3042, 0.2485], ["O", "4a", 0.1768, 0.8821, 0.8505], ["O", "4a", 0.1788, 0.8518, 0.2943], ["O", "4a", 0.2509, 0.5897, 0.5556]], "relaxed_in": "r²SCAN", "starting_structure": "a calculated one from the Materials Project"}, "values": {"host_band_gap_eV": 5.8, "stable_charges": [2, 1, 0], "further_charges_may_be_stable": true, "transition_levels": [{"charges": "+2/+1", "above_valence_band_eV": 4.44, "below_conduction_band_eV": 1.36}, {"charges": "+1/0", "above_valence_band_eV": 4.91, "below_conduction_band_eV": 0.88}]}, "ground_state": {"method": "r²SCAN", "program": "our DFT code", "energy_above_hull_meV_per_atom": 7, "magnetic_order": "none"}, "notes_on_the_results": {"notes": ["Charges from +2 to 0 were calculated, in a supercell of 144 atoms whose images lie 12.8 Å apart. There, at one mean-value k-point, away from Γ, VASP relaxed nine defect structures with PBEsol, and then, with r²SCAN, the best at each charge that the defect held. A relaxation stops, often at its first step in the second functional, once it is predicted to gain under 4 meV more in the first or 8 meV in the second, and that gain is counted. One that runs out of steps may have up to 50 meV left. The size correction (after Kumagai and Oba) uses a static permittivity of 28 to 48 by axis. Of three sites it is on the one that is lowest at a charge of +2, by 0.34 and 1.20 eV in PBEsol. Its other charges were started only there, and on another site its levels may differ. Of the twelve sites that O has, only three were calculated.", "VASP then ran DD-RSH-CAM on three of the defect's structures and on the perfect cell, with the atoms held. Those are the states that were stable in r²SCAN or might become so, and the hybrid hasn't tested any other charge. The valence-band top is the perfect cell's highest level, moved by r²SCAN's step from its k-point to the true top, and the gap of 5.8 eV is DD-RSH-CAM's by our DFT code. These values leave out spin–orbit coupling, which narrows the ground state's gap by 0.09 eV. DD-RSH-CAM's share of exact exchange falls from 100% at short range to 21% at long range, which is the inverse of the crystal's electronic permittivity, and is half way between at 0.3 Å. Where a band edge is made of d levels whose shell isn't full, DD-RSH-CAM's gap can be far too wide: by 1 to 3 eV in the monoxides from MnO to NiO (Liu et al., 2020, J. Phys.: Condens. Matter 32, 015502). In our tests it is 0.7 eV too wide in TiO₂, whose shell is empty, and in LiCoO₂, whose cobalt has no moment, it is 6.5 eV where HSE06 gives 4.2.", "As the Fermi level rises through the gap, the defect's charge goes from +2 to +1, then 0. (+2/+1) lies 4.44 eV above the valence-band top and 1.36 eV below the conduction-band bottom. (+1/0) lies 4.91 eV above the valence-band top and 0.88 eV below the conduction-band bottom. No negative state was found to be stable in the gap.", "Counting from the valence-band top, the study from r²SCAN's energies, in HSE06's gap of 4.7 eV, has (+2/+1) at 3.91 eV; (+1/0) at 4.05 eV. That puts (+2/+1) 0.84 eV and (+1/0) 0.69 eV below HSE06's conduction-band bottom.", "At a charge of +2, its 2 nearest W (at first 1.99 to 2.28 Å away) move by 0.1 to 0.3 Å outwards. At a charge of +1, with one unpaired electron and 78% of the atoms' spin on one W, its 2 nearest W (at first 1.99 to 2.28 Å away) move by 0.1 to 0.3 Å outwards. At a charge of 0, its 2 nearest W (at first 1.99 to 2.28 Å away) move by up to 0.2 Å outwards.", "At a charge of 0, DD-RSH-CAM leaves a force of 0.8 eV/Å, net of any in the perfect cell, on an atom, so that state might gain up to some tenths of an eV by relaxing.", "No run was made at a negative charge, since the search stops where PBEsol shows no level of the defect's own for more electrons, so such a state isn't ruled out.", "The remaining notes are on the crystal's structure and ground state.", "The crystal lies 7 meV per atom above another structure of this formula, one from the Materials Project in space group P2_12_12_1 too but with its atoms arranged differently."]}, "run_times": {"this_property": ["Our DFT code, r²SCAN DFPT permittivity and Born charges with their ground state (72 atoms, 12 k-points, further k-points of its own for the field's response): 7 s on one H100 GPU.", "Our DFT code, RPA@r²SCAN dielectric matrix at one q-point with its ground state (72 atoms, 1 k-point, 4,173 empty bands, 100 eV screening cutoff): 6.9 min on 16 vCPUs (AMD EPYC).", "Our DFT code, DD-RSH-CAM single point (72 atoms, 4 k-points): 4.8 min on 32 vCPUs (AMD EPYC).", "Our DFT code, DD-RSH-CAM's screened stand-in single point with band energies (72 atoms, 4 k-points, bands at 5 k-points): 11 min on 32 vCPUs (AMD EPYC).", "Our DFT code, r²SCAN single point (72 atoms, 12 k-points): 78 s on 4 vCPUs (Intel Xeon Platinum 8259CL).", "Our DFT code, HSE06 single point with band energies (72 atoms, 4 k-points, bands at 5 k-points): 13 min on 32 vCPUs (AMD EPYC).", "Our DFT code, r²SCAN single point with band energies (72 atoms, 24 k-points, bands at 4 k-points): 2.6 min on 4 vCPUs (Intel Xeon 6975P-C).", "Our DFT code, r²SCAN DFPT Γ-point phonons, permittivity and Born charges with their ground state (72 atoms, 12 k-points, further k-points of its own for the field's response): 10 min on 16 vCPUs (AMD EPYC).", "pydefect, finite-size charge corrections, 10 runs: 2 to 4 s each on 4 vCPUs (AMD EPYC), summing to 31 s.", "Its runs, timed or not, include those on the perfect crystal, and the semilocal search for the defect's structures."]}}